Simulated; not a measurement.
{"formula": "LiCuMgS2", "space_group": "Pccm", "property": "relaxed structure and formation energy", "method": {"name": "r²SCAN", "program": "dft", "known_error": "On compounds other than oxides and halides in our tests, it missed measured formation enthalpies by 0.06 eV per atom and volumes by 1.6% on average. Its competing phases and elements may have used any of our builds. Put on one zero, their energies agreed within 0.13 meV per atom in nine of ten, but about one magnetic run in fifty ended in another state."}, "notes": ["A learned potential took the relaxation's first steps, and DFT finished it. No distortion of lower symmetry was looked for, except any that an order of spins or orbitals brings, so the crystal may be unstable against one.", "The hull is built from a list of measured and predicted phases of these elements, in the same method. Most of those were relaxed by a learned potential and then loosely by DFT, which in a few left the potential's cell as it was.", "In our tests the cohesive energies of 22 transition metals missed by 0.4 eV per atom on average, and a compound carries its elements' errors in proportion.", "The formation energy is relative to bcc Li, fcc Cu, hcp Mg and orthorhombic S₈.", "Our list of phases has no other structure of this formula, so none was compared.", "r²SCAN puts Cu's and Ag's filled d levels too high, so such a compound's gap is typically 0.6 to 1.1 eV too narrow, and can close."], "values": {"formation_energy_eV_per_atom": -1.104, "energy_above_hull_meV_per_atom": 87, "cohesive_energy_eV_per_atom": 3.72, "band_gap_eV": 2.36, "gap_is_direct": false, "least_direct_gap_eV": 2.53, "density_g_per_cm3": 2.74, "volume_Å3_per_atom": 19.24, "magnetic_order": "none", "dimensions_of_bonding": 3, "is_polar": false, "nearest_neighbours_Å": {"Cu–S": 2.12, "Mg–S": 2.48, "Li–S": 2.55}, "neighbours": {"Li": "4 S at 2.55 Å [LiS₄ tetrahedron, angles 103 to 122°]", "Cu": "2 S at 2.12 Å (180° apart)", "Mg": "4 S at 2.48 Å [MgS₄ tetrahedron, angles 101 to 119°]", "S": "1 Cu at 2.12 Å, 2 Mg at 2.48 Å and 2 Li at 2.55 Å"}, "shortest_distances_of_other_pairs_Å": {"Li–Cu": 3.11, "Li–Li": 3.17, "Cu–Cu": 3.17, "Mg–Mg": 3.17, "Cu–Mg": 3.25, "Li–Mg": 3.9}, "lowest_mixture_of_other_formulas": [{"formula": "MgS", "space_group": "Fm-3m", "share_of_atoms": 0.4, "formation_energy_eV_per_atom": -1.677, "structure_is_from": "the Materials Project"}, {"formula": "Li2S", "space_group": "Fm-3m", "share_of_atoms": 0.3, "formation_energy_eV_per_atom": -1.511, "structure_is_from": "the Materials Project"}, {"formula": "Cu3S2", "space_group": "P-42_1m", "share_of_atoms": 0.25, "formation_energy_eV_per_atom": -0.267, "structure_is_by_analogy": true}, {"formula": "Cu", "share_of_atoms": 0.05}], "energy_above_that_mixture_meV_per_atom": 87}, "structure": {"cell": {"a": 5.349, "b": 5.668, "c": 6.347}, "sites": [["Li", "2e", 0, 0, 0.25], ["Cu", "2d", 0.5, 0, 0], ["Mg", "2h", 0.5, 0.5, 0.25], ["S", "4q", 0.2326, 0.2767, 0]], "relaxed_in": "r²SCAN", "before_relaxation": {"source": "a calculated one from the Alexandria database", "space_group": "Pccm", "cell": {"a": 5.376, "b": 5.677, "c": 6.39}, "sites": [["Li", "2e", 0, 0, 0.25], ["Cu", "2d", 0.5, 0, 0], ["Mg", "2h", 0.5, 0.5, 0.25], ["S", "4q", 0.2308, 0.278, 0]]}}, "notes_on_the_results": {"notes": ["Through its 4 S, Li shares edges with 2 Li, and corners with 8 Mg. Through its 4 S, Mg shares edges with 2 Mg, and corners with 8 Li. That count leaves out Cu.", "No moments survive from a start with parallel spins.", "The band gap is indirect, from the zone-boundary point k = (0, 0.5, 0) to Γ. The least direct gap lies at Γ. Here k is in the reciprocal axes of the conventional cell."]}, "run_times": {"relaxation_and_ground_state": ["The learned potential PET-MAD, first guess at the structure, which DFT may not use (10 atoms): 12 s on 4 vCPUs (Intel Xeon).", "r²SCAN single point, 2 runs (10 atoms): 12 s (200 k-points) and 13 s (48 k-points, spin-polarised) on 4 vCPUs (Intel Xeon).", "r²SCAN relaxation (10 atoms, 48 k-points, 6 steps): 14 s on 4 vCPUs (Intel Xeon).", "r²SCAN single point with band energies, 2 runs (10 atoms, 48 k-points): 12 s (bands at 12 k-points) and 16 s (bands at 64 k-points) on 4 vCPUs (Intel Xeon).", "Together these used 5.3 vCPU-minutes."]}}